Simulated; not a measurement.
{"formula": "CeYb3S6", "space_group": "P2_1/m", "property": "a calculation that gave no result", "of": {"calculation": "relaxation and ground state"}, "method": {"name": "r²SCAN+rVV10", "program": "dft"}, "structure": {"cell": {"a": 11.258, "b": 4.171, "c": 11.411, "beta": 107.39}, "sites": [["Ce", "2e", 0.1746, 0.25, 0.0281], ["Yb", "2e", 0.0471, 0.25, 0.6512], ["Yb", "2e", 0.3465, 0.25, 0.453], ["Yb", "2e", 0.5734, 0.25, 0.1753], ["S", "2e", 0.1019, 0.25, 0.4328], ["S", "2e", 0.2782, 0.25, 0.8399], ["S", "2e", 0.567, 0.25, 0.3975], ["S", "2e", 0.6336, 0.25, 0.8949], ["S", "2e", 0.7478, 0.25, 0.7802], ["S", "2e", 0.9602, 0.25, 0.1061]], "relaxed_in": null, "starting_structure": "a calculated one from the Materials Project"}, "notes_on_the_results": {"notes": ["It was stopped before it finished."]}, "run_times": {"relaxation_and_ground_state": ["r²SCAN+rVV10 single point, 49 runs: from 79 s (20 atoms, 90 k-points, light settings) to 93 min (40 atoms, 50 k-points, spin-polarised, light settings) on 16 vCPUs (AMD EPYC), summing to 25 h.", "r²SCAN+rVV10 single point, 12 runs (spin-polarised): from 22 min (20 atoms, 210 k-points) to 87 min (40 atoms, 60 k-points, light settings) on 32 vCPUs (AMD EPYC), summing to 9.6 h.", "r²SCAN+rVV10 relaxation, with its SCF unconverged, 5 runs (20 atoms, spin-polarised): from 5.0 min (36 k-points) to 14 min (180 k-points) on 16 vCPUs (AMD EPYC), summing to 46 min.", "r²SCAN+rVV10 relaxation, 3 runs (20 atoms, spin-polarised): from 41 min (90 k-points, 5 steps) to 85 min (210 k-points, 5 steps) on 32 vCPUs (AMD EPYC), summing to 3.2 h.", "r²SCAN+rVV10 relaxation (20 atoms, 36 k-points, spin-polarised, 12 steps): 81 min on 16 vCPUs (AMD EPYC).", "r²SCAN+rVV10 single point, with its SCF unconverged, 17 runs (spin-polarised): from 8.7 min (20 atoms, 210 k-points) to 23 min (40 atoms, 48 k-points, light settings) on 16 vCPUs (AMD EPYC), summing to 4.2 h.", "r²SCAN+rVV10 single point, with its SCF unconverged (40 atoms, 60 k-points, spin-polarised, light settings): 2.7 h on 32 vCPUs (AMD EPYC).", "Together these used 997 vCPU-hours."]}}